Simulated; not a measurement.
{"formula": "InTe", "space_group": "Fm-3m", "property": "relaxed structure and ground state", "method": {"name": "vdW-DF3-opt2", "program": "VASP 6.6.1", "in_general": "The crystal is relaxed with density functional theory in VASP, a plane-wave PAW code, using vdW-DF3-opt2, a nonlocal van der Waals functional, with spin. DFT starts from a learned potential's guess (PET-MAD or PET-OMat) where that lies near the starting structure, and from the starting structure too where the guess goes far. A few collinear magnetic orders are tried wherever a moment survives, and the relaxation keeps the starting symmetry unless such an order lowers it. All this is at 0 K, for perfectly ordered crystals, without zero-point energy, spin–orbit coupling or a Hubbard U. VASP gives the energies, forces and stresses, and our own optimiser moves the atoms and the cell, with the stress corrected for the finite cutoff."}, "values": {"volume_Å3_per_atom": 30.19, "density_g_per_cm3": 6.67, "formation_energy_eV_per_atom": -0.299, "band_gap_eV": 0.0, "magnetic_order": "none"}, "structure": {"cell": {"a": 6.227}, "sites": [["In", "4a", 0, 0, 0], ["Te", "4b", 0.5, 0.5, 0.5]], "relaxed_in": "vdW-DF3-opt2", "starting_structure": "a measured one from the Crystallography Open Database", "before_relaxation": {"space_group": "Fm-3m", "cell": {"a": 6.16}, "sites": [["In", "4a", 0, 0, 0], ["Te", "4b", 0.5, 0.5, 0.5]]}}, "measured": ["Measured at an unlisted temperature: a = 6.160 Å (Science 147, 1569, 1965; COD 1539306). That crystal was made under high pressure. The relaxed volume is 3.3% larger."], "notes_on_the_results": {"notes": ["Relaxed InTe: space group Fm-3m, 2 atoms in the primitive cell, 30.19 Å³ per atom, 6.67 g/cm³", "Neighbours: In has 6 Te at 3.11 Å [InTe₆ octahedron]. Te has 6 In at 3.11 Å.", "Formation energy: −0.299 eV per atom, from tetragonal In (space group I4/mmm) and trigonal Te (space group P3_121).", "Magnetism: no moments survive from a start with parallel spins.", "Band gap (vdW-DF3-opt2): none, so it is a metal. The density of states at the Fermi level, averaged over about 0.1 eV, is 0.50 per eV per atom."]}, "run_times": {"this_calculation": ["VASP, vdW-DF3-opt2 single point (2 atoms, 4×4×4 k-mesh, spin-polarised, light settings): 11 s on 16 vCPUs (AMD EPYC).", "The learned potential PET-OMat, finite-difference Hessian to precondition DFT's relaxation, 2 runs (2 atoms): 9 s each on 4 vCPUs (AMD EPYC).", "VASP, vdW-DF3-opt2 relaxation, 2 runs (2 atoms, 3 steps): 41 s (9×9×9 k-mesh) and 57 s (12×12×12 k-mesh) on 16 vCPUs.", "VASP, vdW-DF3-opt2 single point with band energies (2 atoms, 9×9×9 k-mesh, bands at 72 k-points): 25 s on 16 vCPUs (Intel Xeon).", "Together these used 37 vCPU-minutes."]}}